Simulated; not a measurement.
{"formula": "Sr2MnIrO6", "space_group": "I4/m", "property": "altermagnetism and spin splitting", "method": {"name": "r²SCAN+U (U = 1.7 eV on Mn)", "program": "dft", "known_error": "Its classing of a given order agreed with a second analysis for all 137 antiferromagnets in our tests, so it is as sure as the calculated order and structure."}, "notes": ["These values belong to the calculated collinear order, which may well not be the real one, and another order would have others.", "In the calculated order, spins are opposed in all of the Ir–Mn pairs at 3.82 Å and in none at 4.16 Å. The real crystal's pattern can be another.", "The values leave out spin–orbit coupling.", "The remaining notes are on the crystal's structure and ground state.", "The magnetic orders were compared without spin–orbit coupling, which is strong on Ir, and can change which is lowest.", "r²SCAN+U can choose the wrong magnetic order, or give one to a crystal that really has none."], "caution": "The crystal's structure or ground state is in some doubt; see the notes after the results.", "structure": {"cell": {"a": 5.408, "c": 8.318}, "sites": [["Sr", "4d", 0, 0.5, 0.25], ["Mn", "2a", 0, 0, 0], ["Ir", "2b", 0, 0, 0.5], ["O", "4e", 0, 0, 0.2664], ["O", "8h", 0.1954, 0.2981, 0]], "relaxed_in": "r²SCAN+U (U = 1.7 eV on Mn)", "starting_structure": "a calculated one from the Alexandria database"}, "values": {"is_altermagnet": false, "largest_spin_moment_within_a_sphere_μB": 3.35}, "ground_state": {"method": "r²SCAN+U", "program": "dft", "energy_above_hull_meV_per_atom": 19, "magnetic_order": "antiferromagnetic", "kind_of_order_is_decided_in_this_method": false}, "notes_on_the_results": {"notes": ["It isn't an altermagnet, since a translation takes one spin's atoms to the other's, which makes the two spins' bands the same at every k-point. None of the orders that were searched is one.", "The remaining notes are on the crystal's structure and ground state.", "The Mn and Ir ions lie on a symmetry axis and, by a rough count from the net moment, may have their d level partly filled. Uniform strains that split it led to no clearly lower state, but no run started from a Jahn–Teller distortion that alternates from ion to ion. So r²SCAN+U could have missed a gap that needs such a distortion, or an order of the orbitals or charges.", "The crystal comes out as a metal with its U, which suits insulators: a U favours moments, and an order of charges or orbitals that would open a gap can be missed."]}}